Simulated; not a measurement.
{"formula": "Fe4Co3", "space_group": "R-3m", "property": "electric field gradients and quadrupole couplings", "method": {"name": "r²SCAN", "program": "dft", "known_error": "In our tests on 74 crystals, none a known magnet or with a U, 83 quadrupole couplings lay typically 10% from the measured ones, but small ones can be far off, and in four salts with nearly degenerate d orbitals Fe's Mössbauer splittings were mostly 1.6 to 3 times too large."}, "notes": ["The gradients are for atoms at rest. Vzz is the tensor's principal value of largest size. A coupling is the size of eQVzz/h, for the isotope's tabulated quadrupole moment Q (Stone, IAEA, INDC(NDS)-0833, 2021). A site's number counts its element's sites in the structure's order.", "The gradients are those of the magnetic state, whose order, uneven filling of the orbitals or slight distortion can give a site a gradient or an asymmetry that the structure's symmetry forbids. Where it makes a site's atoms differ, the largest is given. An NQR line leaves out the hyperfine field of that order, which would split it.", "The remaining notes are on the crystal's structure and ground state.", "r²SCAN puts the magnetic metals Cr, Fe and Co too low in energy beside many of their compounds, so one that has been made can seem unstable, most of all where that element is among its competing phases.", "r²SCAN can give a metal moments that are too large, or that the real one lacks, and can choose the wrong order."], "caution": "Some of these results are doubtful; see the notes after them.", "values": {"sites": {"Fe1": {"Vzz_1e21_V_per_m2": 0.14, "asymmetry": 0.0}, "Fe2": {"Vzz_1e21_V_per_m2": -1.22, "asymmetry": 0.0}, "Co1": {"Vzz_1e21_V_per_m2": 0.12, "asymmetry": 0.0, "Vzz_axis": "along c (towards a neighbouring Fe)", "isotope": "59Co", "quadrupole_coupling_size_MHz": 1.25, "highest_NQR_line_MHz": 0.268}, "Co2": {"Vzz_1e21_V_per_m2": 0.78, "asymmetry": 0.0, "Vzz_axis": "along c (along its bonds to Co and Fe)", "isotope": "59Co", "quadrupole_coupling_size_MHz": 7.96, "highest_NQR_line_MHz": 1.71}}}, "structure": {"cell": {"a": 4.01, "c": 17.213}, "sites": [["Fe", "6c", 0, 0, 0.1411], ["Fe", "6c", 0, 0, 0.2861], ["Co", "3a", 0, 0, 0], ["Co", "6c", 0, 0, 0.4281]], "relaxed_in": "r²SCAN", "starting_structure": "a calculated one from the Alexandria database"}, "ground_state": {"method": "r²SCAN", "program": "dft", "energy_above_hull_meV_per_atom": 26, "magnetic_order": "ferromagnetic"}, "notes_on_the_results": {"notes": ["At Co1, a coarser mesh of k-points changes the gradient by 10%.", "By Löwdin's projections, Co1's d orbitals hold 7.79 electrons, and dxy + dx²−y² − (dxz + dyz)/2 − dz² is +0.01, with z along the axis of Vzz; Co2's d orbitals hold 7.76 electrons, and dxy + dx²−y² − (dxz + dyz)/2 − dz² is +0.02, with z along the axis of Vzz. These counts move charge from anions to cations, so they compare only between sites with like neighbours, and to about 0.03 electron. A positive imbalance makes Vzz more positive, but uneven p orbitals, which aren't counted, often outweigh it.", "At Fe1 and Fe2, a coarser mesh of k-points may change the gradient by up to a quarter, or by 0.04 × 10²¹ V/m² where it is small.", "The remaining notes are on the crystal's structure and ground state.", "Another structure of this formula, one from Alexandria in space group I4/mmm, lies 20 meV per atom below the crystal."]}, "run_times": {"this_property": ["r²SCAN single point with electric field gradients, 2 runs (7 atoms, spin-polarised): 34 s (2,560 k-points) and 58 s (5,324 k-points) on 16 vCPUs (AMD EPYC).", "r²SCAN single point (7 atoms, 1,323 k-points, spin-polarised): 81 s on 4 vCPUs (AMD EPYC).", "Together these used 30 vCPU-minutes."]}}